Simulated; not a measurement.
{"material": "amorphous Al₀.₅Sm₀.₅O₁.₀₉N₀.₂₇ on Si", "family": "amorphous insulators on silicon, germanium and other cubic channels", "design": {"channel": "Si", "host": "Sm", "guest": "Al", "share": 0.5, "nitrogen": 0.2}, "what": "one periodic stack of amorphous Al₀.₅Sm₀.₅O₁.₀₉N₀.₂₇ and Si(001), with two interfaces", "formula": "Al26Sm26N18O67Si88", "method": "A stack is periodic, with two abrupt interfaces on Si(001), and has no native oxide, interlayer, hydrogen or fixed charge. The insulator has just enough extra anions to take the electrons of the faces' cut bonds. The insulator was melted and quenched between the faces by the learned potential PET-MAD, with every mass set to 25 u, under restraints that keep the channel whole, its back bonds free of anions, the anions apart and the film unpolarised. Then r²SCAN relaxed it for up to about eight steps at one k-point, with the channel's inner planes held, and lined up the two sides by the potentials at their atoms. The insulator's edges are medians over 6 cells of the glass alone, which PET-MAD quenched and r²SCAN relaxed. They are from PBE0 with 1/ε∞ of exact exchange, in one snapshot of PET-MAD's zero-point and 300 K vibrations. The channel's edges are HSE06's at r²SCAN's lattice, with the valence edge raised as spin–orbit coupling raises r²SCAN's. The code is our DFT code, but for the channel's lattice and spin–orbit shift and the glass's ε∞, which are VASP's.", "check_against_measurements": {"summary": "This method failed its check, against internal photoemission from one group on 12 channels and photoemission from seven groups on silicon. Between channels, a change in the insulator's conduction edge over the channel's valence edge was 0.68 eV off (root mean square), where 0.5 was allowed and predicting no change gives 0.70. A change of insulator was 0.69 eV off for electrons, against 0.64, and 0.87 for holes, against 0.92. Without silica, both were about twice as far off as predicting no change. Against internal photoemission, the conduction edges of insulators other than silica lay 0.5 eV too low on silicon, on average, and 0.5 eV too high on germanium. Barriers for holes were 0.7 eV too high on average, and Al₂O₃'s and HfO₂'s on silicon 0.9 to 2.3 eV too high. Nine of the alloy channels weren't compared, SiGe among them. The channel's gap, which the barrier for electrons subtracts, is unchecked, as are the density, the permittivity and the bonds.", "properties": {}}, "known_limit": "Where our DFT code holds a lanthanide's 4f shell in the core, it uses pslibrary's PAW files with an added f projector. That projector was set by agreement with VASP, so a repeat in VASP isn't wholly independent.", "caveats": ["The potential feels no long-range field, and it sets where the ions near the interface end up, and so the interface's dipole. Melting eight pairs again in r²SCAN moved their mean barriers by up to 0.7 eV, and the standard errors leave that out.", "A stack has a gap if r²SCAN gives it over 0.3 eV at its one k-point. The others are averaged in, and the mean is unsound if they are the majority.", "The learned potential treated Sm as Y. DFT has Sm with its 4f shell in the core, so the edges leave out any 4f levels.", "By our own rule, a cell is partly crystallised if its cations' strongest Bragg peak is over half a perfect crystal's. Glassy ones have 0.15 to 0.4 of it, and some lie between.", "The hybrid's gaps of these glasses can miss those of real films by about 2 eV either way. Silica's is 9.9 eV against a measured 8.9 (Afanas'ev and Stesmans, 2000)."], "against_photoemission": "This very pair wasn't compared. In the check's Al₂O₃ on Si, the insulator's conduction edge over the channel's valence edge is 1.37 eV below the median of 4 series of measurements (whose values span 0.6 eV), and the barrier for holes is 1.87 eV above the median of 6 series of measurements (whose values span 1.0 eV). In the check's Al₂Hf₂O₇ on Si, the insulator's conduction edge over the channel's valence edge is 0.76 eV below one group's measured value, and the barrier for holes is 1.77 eV above one group's measured value. In the check's AlLaO₃ on Si, the insulator's conduction edge over the channel's valence edge is within 0.1 eV of one group's measured value, and the barrier for holes is 0.36 eV above what follows from that group's gap of the insulator. Nitrogen moves the valence edge, and this design may miss by another amount.", "this_stack": {"electron_barrier_ev": 1.721, "hole_barrier_ev": 1.826, "r2scan_gap_at_one_k_point_ev": 0.375}, "mean_of_all_stacks": {"electron_barrier_ev": 1.303, "hole_barrier_ev": 2.246, "percent_with_a_gap": 70.0}, "partly_crystallised": false, "strongest_bragg_peak_of_the_cations": 0.241, "mean_atom_of_the_channel_faces": {"bonds_to_insulator_anions": 1.875, "bonds_to_insulator_cations": 0.0, "bonds_along_the_face": 0.125, "share_with_under_four_bonds": 0.0}, "largest_force_left_ev_angstrom": 0.11, "quench_ps": 13.8, "structure_from_learned_potential": {"lattice_angstrom": [[10.88, 0.0, 0.0], [0.0, 10.88, 0.0], [0.0, 0.0, 31.248]], "sites_fractional": [["Si", 0.0261, 0.0281, 0.4422], ["Si", 0.2193, 0.2396, 0.4348], ["Si", 0.0508, 0.55, 0.4358], ["Si", 0.2167, 0.7203, 0.433], ["Si", 0.5185, 0.0189, 0.444], ["Si", 0.7362, 0.2248, 0.4362], ["Si", 0.5375, 0.5063, 0.4337], ["Si", 0.7263, 0.7387, 0.4358], ["Si", 0.1197, 0.3831, 0.3904], ["Si", 0.3758, 0.1276, 0.3964], ["Si", 0.1252, 0.8813, 0.3926], ["Si", 0.3755, 0.6158, 0.3949], ["Si", 0.6366, 0.3672, 0.3888], ["Si", 0.8798, 0.1193, 0.3937], ["Si", 0.6176, 0.8806, 0.3937], ["Si", 0.8834, 0.6351, 0.3957], ["Si", 0.9956, 0.251, 0.3488], ["Si", 0.2553, 0.0023, 0.3496], ["Si", 0.0015, 0.7566, 0.3488], ["Si", 0.2526, 0.4993, 0.348], ["Si", 0.4978, 0.2489, 0.3489], ["Si", 0.7506, 0.9986, 0.3496], ["Si", 0.4962, 0.7489, 0.3501], ["Si", 0.7594, 0.5041, 0.3493], ["Si", 0.125, 0.125, 0.3046], ["Si", 0.375, 0.375, 0.3046], ["Si", 0.125, 0.625, 0.3046], ["Si", 0.375, 0.875, 0.3046], ["Si", 0.625, 0.125, 0.3046], ["Si", 0.875, 0.375, 0.3046], ["Si", 0.625, 0.625, 0.3046], ["Si", 0.875, 0.875, 0.3046], ["Si", 0.0, 0.0, 0.2611], ["Si", 0.25, 0.25, 0.2611], ["Si", 0.0, 0.5, 0.2611], ["Si", 0.25, 0.75, 0.2611], ["Si", 0.5, 0.0, 0.2611], ["Si", 0.75, 0.25, 0.2611], ["Si", 0.5, 0.5, 0.2611], ["Si", 0.75, 0.75, 0.2611], ["Si", 0.125, 0.375, 0.2176], ["Si", 0.375, 0.125, 0.2176], ["Si", 0.125, 0.875, 0.2176], ["Si", 0.375, 0.625, 0.2176], ["Si", 0.625, 0.375, 0.2176], ["Si", 0.875, 0.125, 0.2176], ["Si", 0.625, 0.875, 0.2176], ["Si", 0.875, 0.625, 0.2176], ["Si", 0.0, 0.25, 0.1741], ["Si", 0.25, 0.0, 0.1741], ["Si", 0.0, 0.75, 0.1741], ["Si", 0.25, 0.5, 0.1741], ["Si", 0.5, 0.25, 0.1741], ["Si", 0.75, 0.0, 0.1741], ["Si", 0.5, 0.75, 0.1741], ["Si", 0.75, 0.5, 0.1741], ["Si", 0.125, 0.125, 0.1306], ["Si", 0.375, 0.375, 0.1306], ["Si", 0.125, 0.625, 0.1306], ["Si", 0.375, 0.875, 0.1306], ["Si", 0.625, 0.125, 0.1306], ["Si", 0.875, 0.375, 0.1306], ["Si", 0.625, 0.625, 0.1306], ["Si", 0.875, 0.875, 0.1306], ["Si", 0.9985, 0.9986, 0.0829], ["Si", 0.2521, 0.2476, 0.087], ["Si", 0.9996, 0.5021, 0.0896], ["Si", 0.2427, 0.7573, 0.0877], ["Si", 0.5017, 0.0011, 0.084], ["Si", 0.7488, 0.2516, 0.0856], ["Si", 0.5028, 0.5031, 0.0893], ["Si", 0.7569, 0.7475, 0.0849], ["Si", 0.1315, 0.3862, 0.0487], ["Si", 0.3766, 0.1329, 0.0393], ["Si", 0.1268, 0.871, 0.0358], ["Si", 0.3769, 0.6335, 0.0507], ["Si", 0.6337, 0.393, 0.044], ["Si", 0.8729, 0.1306, 0.0393], ["Si", 0.6284, 0.8687, 0.0409], ["Si", 0.8953, 0.6253, 0.0408], ["Si", 0.9932, 0.2928, 0.003], ["Si", 0.2727, 0.9847, 0.9929], ["Si", 0.0674, 0.6855, 0.992], ["Si", 0.2684, 0.5047, 0.0059], ["Si", 0.4772, 0.3048, 0.004], ["Si", 0.7463, 0.9944, 0.9953], ["Si", 0.4711, 0.7627, 0.0008], ["Si", 0.782, 0.4904, 0.9969], ["O", 0.6645, 0.8247, 0.7662], ["O", 0.0531, 0.1571, 0.7047], ["N", 0.2595, 0.0271, 0.7426], ["O", 0.5608, 0.203, 0.5362], ["Al", 0.5242, 0.7283, 0.8607], ["O", 0.4815, 0.1538, 0.7564], ["Sm", 0.1715, 0.9641, 0.5217], ["N", 0.892, 0.3934, 0.98], ["O", 0.0286, 0.4001, 0.793], ["O", 0.9843, 0.6849, 0.9463], ["Al", 0.2709, 0.8706, 0.7175], ["Sm", 0.7769, 0.5606, 0.6939], ["N", 0.4221, 0.8505, 0.838], ["N", 0.3017, 0.1454, 0.5486], ["Al", 0.9651, 0.9543, 0.8554], ["Sm", 0.2966, 0.9721, 0.8753], ["Sm", 0.4976, 0.7013, 0.6881], ["O", 0.8142, 0.1485, 0.6552], ["Al", 0.5914, 0.4174, 0.6222], ["O", 0.9219, 0.3972, 0.6573], ["O", 0.8497, 0.9143, 0.9683], ["O", 0.5451, 0.6317, 0.8141], ["Al", 0.6099, 0.5129, 0.7844], ["O", 0.361, 0.8547, 0.6702], ["N", 0.8616, 0.1959, 0.8077], ["Al", 0.4584, 0.0749, 0.5401], ["O", 0.2742, 0.2724, 0.7228], ["Al", 0.3206, 0.6846, 0.9283], ["O", 0.6544, 0.0483, 0.9594], ["O", 0.7049, 0.324, 0.5962], ["O", 0.1185, 0.5711, 0.7065], ["O", 0.9762, 0.7108, 0.5453], ["Al", 0.5818, 0.147, 0.9246], ["O", 0.158, 0.4137, 0.6447], ["N", 0.0843, 0.2477, 0.9611], ["O", 0.3813, 0.7759, 0.7472], ["O", 0.5025, 0.6878, 0.5223], ["Sm", 0.7917, 0.7278, 0.8073], ["O", 0.6764, 0.2097, 0.8842], ["O", 0.4421, 0.1071, 0.8985], ["N", 0.1214, 0.1433, 0.4611], ["Al", 0.8277, 0.2026, 0.8672], ["Sm", 0.2888, 0.2746, 0.6115], ["O", 0.2359, 0.1077, 0.6458], ["O", 0.5391, 0.3715, 0.7872], ["Sm", 0.1032, 0.3229, 0.5223], ["O", 0.0659, 0.2444, 0.5912], ["O", 0.8322, 0.0505, 0.5751], ["O", 0.6534, 0.5732, 0.6338], ["O", 0.8812, 0.9287, 0.8092], ["Al", 0.0462, 0.6969, 0.7359], ["Sm", 0.2918, 0.2356, 0.9367], ["Al", 0.2119, 0.1314, 0.6993], ["O", 0.54, 0.2736, 0.9567], ["O", 0.1594, 0.6562, 0.6118], ["O", 0.585, 0.548, 0.7288], ["N", 0.4757, 0.6831, 0.9548], ["Sm", 0.8705, 0.8888, 0.5364], ["Sm", 0.33, 0.6807, 0.8059], ["O", 0.111, 0.0097, 0.8395], ["O", 0.5295, 0.4337, 0.4788], ["O", 0.2595, 0.3381, 0.4723], ["O", 0.2576, 0.4907, 0.8182], ["Sm", 0.6877, 0.3726, 0.5297], ["Al", 0.4094, 0.8134, 0.5086], ["Al", 0.8139, 0.29, 0.6796], ["Al", 0.031, 0.7483, 0.5986], ["Al", 0.7852, 0.0508, 0.7869], ["O", 0.4979, 0.0158, 0.5916], ["O", 0.6295, 0.1224, 0.4488], ["O", 0.2554, 0.4251, 0.5567], ["Al", 0.3096, 0.367, 0.8486], ["O", 0.0142, 0.5023, 0.4847], ["N", 0.108, 0.8388, 0.7157], ["N", 0.4672, 0.9662, 0.4921], ["O", 0.3228, 0.8215, 0.5566], ["O", 0.2103, 0.7779, 0.8998], ["Al", 0.6644, 0.6905, 0.5265], ["N", 0.0714, 0.9162, 0.5859], ["O", 0.6399, 0.0518, 0.8102], ["O", 0.4641, 0.3227, 0.6448], ["N", 0.1946, 0.6017, 0.9685], ["O", 0.6303, 0.6229, 0.441], ["N", 0.8753, 0.7038, 0.7403], ["Al", 0.9283, 0.567, 0.5298], ["Al", 0.738, 0.7225, 0.6231], ["Al", 0.3229, 0.1672, 0.767], ["O", 0.1874, 0.3384, 0.8866], ["O", 0.6799, 0.7438, 0.8754], ["O", 0.7695, 0.4949, 0.798], ["Al", 0.201, 0.572, 0.6571], ["O", 0.7183, 0.5575, 0.9542], ["Sm", 0.0252, 0.4262, 0.9227], ["O", 0.2733, 0.7831, 0.4769], ["O", 0.8243, 0.993, 0.734], ["N", 0.3692, 0.4055, 0.9798], ["O", 0.9755, 0.4478, 0.5634], ["Sm", 0.4048, 0.3317, 0.5205], ["O", 0.4424, 0.3637, 0.8796], ["O", 0.8986, 0.6992, 0.6292], ["O", 0.5057, 0.4564, 0.5714], ["O", 0.93, 0.3235, 0.8769], ["O", 0.7928, 0.2901, 0.4776], ["O", 0.0505, 0.5731, 0.8695], ["N", 0.2178, 0.0301, 0.9443], ["Sm", 0.3556, 0.6037, 0.5768], ["Sm", 0.7832, 0.7485, 0.9332], ["Sm", 0.6727, 0.1267, 0.6034], ["N", 0.6842, 0.7825, 0.675], ["Sm", 0.9862, 0.0778, 0.6213], ["O", 0.9432, 0.8109, 0.8796], ["Al", 0.7705, 0.8375, 0.7211], ["O", 0.7651, 0.5606, 0.5245], ["O", 0.4044, 0.6233, 0.8823], ["O", 0.741, 0.7843, 0.4856], ["Al", 0.1, 0.5302, 0.8175], ["Sm", 0.5287, 0.2152, 0.8304], ["O", 0.1133, 0.6688, 0.7891], ["N", 0.2965, 0.2138, 0.8217], ["Sm", 0.0701, 0.3699, 0.7144], ["O", 0.3632, 0.5863, 0.6494], ["Al", 0.0626, 0.7142, 0.8961], ["Al", 0.8634, 0.3602, 0.7874], ["Sm", 0.0308, 0.9875, 0.7503], ["Sm", 0.5041, 0.9366, 0.7777], ["Sm", 0.5023, 0.3323, 0.7161], ["Al", 0.0186, 0.3892, 0.6128], ["N", 0.9937, 0.9436, 0.4848], ["O", 0.9203, 0.0773, 0.8894], ["O", 0.7099, 0.7772, 0.5711], ["O", 0.3792, 0.8796, 0.9878], ["O", 0.867, 0.3488, 0.731], ["Sm", 0.0148, 0.0586, 0.9541], ["Sm", 0.3149, 0.9453, 0.6124], ["Sm", 0.5212, 0.4885, 0.9289], ["Sm", 0.0793, 0.2203, 0.8383], ["O", 0.6724, 0.3658, 0.6803]]}, "structure_after_r2scan": {"lattice_angstrom": [[10.88, 0.0, 0.0], [0.0, 10.88, 0.0], [0.0, 0.0, 31.248]], "sites_fractional": [["Si", 0.0194, 0.0258, 0.4397], ["Si", 0.215, 0.2405, 0.4307], ["Si", 0.0469, 0.5462, 0.4349], ["Si", 0.2111, 0.711, 0.4321], ["Si", 0.5138, 0.0148, 0.4446], ["Si", 0.7377, 0.2131, 0.4369], ["Si", 0.5382, 0.4995, 0.4323], ["Si", 0.7223, 0.7344, 0.4336], ["Si", 0.1146, 0.3845, 0.3879], ["Si", 0.376, 0.1262, 0.3965], ["Si", 0.1245, 0.8746, 0.3908], ["Si", 0.3738, 0.612, 0.3938], ["Si", 0.6397, 0.36, 0.3881], ["Si", 0.8754, 0.1155, 0.3898], ["Si", 0.613, 0.8789, 0.3935], ["Si", 0.8815, 0.6319, 0.3947], ["Si", 0.9943, 0.2497, 0.3479], ["Si", 0.2537, 0.002, 0.3502], ["Si", 0.9986, 0.7532, 0.3478], ["Si", 0.2509, 0.4982, 0.3469], ["Si", 0.4976, 0.2462, 0.3488], ["Si", 0.745, 0.9942, 0.3484], ["Si", 0.4943, 0.7467, 0.3501], ["Si", 0.7581, 0.5017, 0.3494], ["Si", 0.125, 0.125, 0.3046], ["Si", 0.375, 0.375, 0.3046], ["Si", 0.125, 0.625, 0.3046], ["Si", 0.375, 0.875, 0.3046], ["Si", 0.625, 0.125, 0.3046], ["Si", 0.875, 0.375, 0.3046], ["Si", 0.625, 0.625, 0.3046], ["Si", 0.875, 0.875, 0.3046], ["Si", 0.0, 0.0, 0.2611], ["Si", 0.25, 0.25, 0.2611], ["Si", 0.0, 0.5, 0.2611], ["Si", 0.25, 0.75, 0.2611], ["Si", 0.5, 0.0, 0.2611], ["Si", 0.75, 0.25, 0.2611], ["Si", 0.5, 0.5, 0.2611], ["Si", 0.75, 0.75, 0.2611], ["Si", 0.125, 0.375, 0.2176], ["Si", 0.375, 0.125, 0.2176], ["Si", 0.125, 0.875, 0.2176], ["Si", 0.375, 0.625, 0.2176], ["Si", 0.625, 0.375, 0.2176], ["Si", 0.875, 0.125, 0.2176], ["Si", 0.625, 0.875, 0.2176], ["Si", 0.875, 0.625, 0.2176], ["Si", 0.0, 0.25, 0.1741], ["Si", 0.25, 0.0, 0.1741], ["Si", 0.0, 0.75, 0.1741], ["Si", 0.25, 0.5, 0.1741], ["Si", 0.5, 0.25, 0.1741], ["Si", 0.75, 0.0, 0.1741], ["Si", 0.5, 0.75, 0.1741], ["Si", 0.75, 0.5, 0.1741], ["Si", 0.125, 0.125, 0.1306], ["Si", 0.375, 0.375, 0.1306], ["Si", 0.125, 0.625, 0.1306], ["Si", 0.375, 0.875, 0.1306], ["Si", 0.625, 0.125, 0.1306], ["Si", 0.875, 0.375, 0.1306], ["Si", 0.625, 0.625, 0.1306], ["Si", 0.875, 0.875, 0.1306], ["Si", 0.998, 0.9959, 0.0834], ["Si", 0.2503, 0.2482, 0.0879], ["Si", 0.9996, 0.501, 0.09], ["Si", 0.2428, 0.7563, 0.0883], ["Si", 0.4999, 0.0002, 0.0849], ["Si", 0.7486, 0.2515, 0.0866], ["Si", 0.5029, 0.5023, 0.0899], ["Si", 0.7564, 0.7478, 0.0855], ["Si", 0.1273, 0.3815, 0.0489], ["Si", 0.3716, 0.13, 0.0409], ["Si", 0.1249, 0.867, 0.0361], ["Si", 0.3756, 0.6307, 0.0518], ["Si", 0.6303, 0.3886, 0.0449], ["Si", 0.8705, 0.1282, 0.0413], ["Si", 0.6238, 0.8656, 0.0422], ["Si", 0.8912, 0.6229, 0.0419], ["Si", 0.9887, 0.2841, 0.0041], ["Si", 0.271, 0.9814, 0.994], ["Si", 0.0621, 0.6817, 0.9928], ["Si", 0.2657, 0.5015, 0.0079], ["Si", 0.4725, 0.2979, 0.0062], ["Si", 0.7454, 0.9917, 0.999], ["Si", 0.4672, 0.7597, 0.0015], ["Si", 0.7782, 0.4852, 0.9993], ["O", 0.6361, 0.8074, 0.757], ["O", 0.0381, 0.1401, 0.7092], ["N", 0.2565, 0.014, 0.7441], ["O", 0.5444, 0.1874, 0.538], ["Al", 0.5125, 0.7259, 0.8619], ["O", 0.4723, 0.1559, 0.7564], ["Sm", 0.1637, 0.9495, 0.5199], ["N", 0.8842, 0.3841, 0.9836], ["O", 0.004, 0.395, 0.7916], ["O", 0.9794, 0.6726, 0.9472], ["Al", 0.259, 0.8577, 0.7186], ["Sm", 0.7767, 0.5529, 0.6906], ["N", 0.4115, 0.8451, 0.8384], ["N", 0.2763, 0.1386, 0.5423], ["Al", 0.9469, 0.9511, 0.8555], ["Sm", 0.2859, 0.974, 0.8724], ["Sm", 0.4943, 0.6944, 0.6895], ["O", 0.789, 0.1332, 0.6603], ["Al", 0.5791, 0.4058, 0.6221], ["O", 0.9066, 0.3776, 0.6557], ["O", 0.8531, 0.9074, 0.9763], ["O", 0.5449, 0.6328, 0.8154], ["Al", 0.5859, 0.5032, 0.7863], ["O", 0.3604, 0.8533, 0.6744], ["N", 0.8323, 0.1911, 0.808], ["Al", 0.4341, 0.0654, 0.54], ["O", 0.2568, 0.2588, 0.723], ["Al", 0.3127, 0.6782, 0.9287], ["O", 0.6601, 0.035, 0.959], ["O", 0.6951, 0.3105, 0.5985], ["O", 0.0974, 0.563, 0.7041], ["O", 0.9696, 0.6984, 0.5431], ["Al", 0.5784, 0.1345, 0.9265], ["O", 0.14, 0.408, 0.6415], ["N", 0.0769, 0.241, 0.9616], ["O", 0.3584, 0.7569, 0.7484], ["O", 0.4948, 0.675, 0.517], ["Sm", 0.7586, 0.7152, 0.8049], ["O", 0.669, 0.2088, 0.8881], ["O", 0.444, 0.0968, 0.8981], ["N", 0.113, 0.1432, 0.4536], ["Al", 0.815, 0.2033, 0.8676], ["Sm", 0.2738, 0.2543, 0.6092], ["O", 0.2067, 0.0908, 0.6469], ["O", 0.4884, 0.3802, 0.7925], ["Sm", 0.0879, 0.3003, 0.5187], ["O", 0.048, 0.2313, 0.5904], ["O", 0.8105, 0.0432, 0.5776], ["O", 0.634, 0.5658, 0.6327], ["O", 0.854, 0.9174, 0.8126], ["Al", 0.0326, 0.6901, 0.7334], ["Sm", 0.2922, 0.2342, 0.9358], ["Al", 0.196, 0.1139, 0.7012], ["O", 0.5275, 0.2564, 0.9591], ["O", 0.1526, 0.6603, 0.6131], ["O", 0.5737, 0.5351, 0.7307], ["N", 0.4686, 0.6822, 0.9549], ["Sm", 0.8563, 0.8857, 0.5361], ["Sm", 0.308, 0.6716, 0.8093], ["O", 0.089, 0.9972, 0.8336], ["O", 0.5342, 0.4245, 0.4766], ["O", 0.2487, 0.3387, 0.4685], ["O", 0.2316, 0.4757, 0.8175], ["Sm", 0.6903, 0.3557, 0.5308], ["Al", 0.4028, 0.8026, 0.5066], ["Al", 0.7913, 0.28, 0.6791], ["Al", 0.0155, 0.7343, 0.5968], ["Al", 0.7663, 0.0419, 0.7879], ["O", 0.4566, 0.0109, 0.5928], ["O", 0.6275, 0.1164, 0.4504], ["O", 0.2406, 0.4161, 0.5552], ["Al", 0.2983, 0.3575, 0.8469], ["O", 0.0082, 0.4964, 0.4829], ["N", 0.0973, 0.8304, 0.7119], ["N", 0.4567, 0.9584, 0.4917], ["O", 0.3163, 0.8061, 0.5546], ["O", 0.2018, 0.7672, 0.8993], ["Al", 0.6554, 0.6794, 0.5224], ["N", 0.0523, 0.9029, 0.5853], ["O", 0.6226, 0.0329, 0.811], ["O", 0.4526, 0.3061, 0.6422], ["N", 0.1922, 0.6002, 0.9712], ["O", 0.6282, 0.6174, 0.4382], ["N", 0.8631, 0.703, 0.7388], ["Al", 0.9189, 0.5562, 0.5273], ["Al", 0.7235, 0.7081, 0.6195], ["Al", 0.3129, 0.1596, 0.7675], ["O", 0.1732, 0.3324, 0.8854], ["O", 0.6662, 0.7423, 0.8781], ["O", 0.7439, 0.4786, 0.7992], ["Al", 0.1859, 0.5627, 0.6561], ["O", 0.717, 0.5501, 0.956], ["Sm", 0.0129, 0.4266, 0.9237], ["O", 0.2637, 0.773, 0.4762], ["O", 0.8058, 0.9828, 0.736], ["N", 0.3683, 0.4025, 0.9833], ["O", 0.9518, 0.4315, 0.5609], ["Sm", 0.3964, 0.3272, 0.5177], ["O", 0.4211, 0.3543, 0.883], ["O", 0.8841, 0.6728, 0.6258], ["O", 0.5003, 0.4448, 0.5704], ["O", 0.9125, 0.3275, 0.8756], ["O", 0.8054, 0.2684, 0.4781], ["O", 0.03, 0.5778, 0.8673], ["N", 0.2193, 0.0224, 0.945], ["Sm", 0.3473, 0.5915, 0.5763], ["Sm", 0.7701, 0.7492, 0.9372], ["Sm", 0.6426, 0.111, 0.6077], ["N", 0.6814, 0.7796, 0.67], ["Sm", 0.9679, 0.0665, 0.6256], ["O", 0.9383, 0.8244, 0.8885], ["Al", 0.757, 0.8323, 0.718], ["O", 0.757, 0.5521, 0.5208], ["O", 0.3959, 0.6157, 0.8827], ["O", 0.7323, 0.7784, 0.4834], ["Al", 0.0763, 0.5242, 0.8162], ["Sm", 0.522, 0.2069, 0.8319], ["O", 0.0943, 0.661, 0.787], ["N", 0.2863, 0.1973, 0.8234], ["Sm", 0.0537, 0.3572, 0.7139], ["O", 0.3488, 0.572, 0.6517], ["Al", 0.0506, 0.7133, 0.8966], ["Al", 0.8405, 0.3509, 0.7864], ["Sm", 0.0158, 0.9687, 0.7545], ["Sm", 0.4819, 0.9312, 0.7734], ["Sm", 0.478, 0.3359, 0.7154], ["Al", 0.0012, 0.3766, 0.6104], ["N", 0.9808, 0.9461, 0.4824], ["O", 0.9161, 0.0827, 0.8873], ["O", 0.6936, 0.7636, 0.5683], ["O", 0.3821, 0.8813, 0.9908], ["O", 0.8443, 0.3421, 0.7301], ["Sm", 0.0112, 0.0456, 0.9533], ["Sm", 0.2795, 0.9145, 0.6152], ["Sm", 0.5199, 0.4829, 0.9294], ["Sm", 0.0637, 0.2153, 0.8368], ["O", 0.6543, 0.3618, 0.6784]]}, "definitions": "The barrier for holes is the channel's valence edge less the insulator's, and that for electrons is the insulator's conduction edge less the channel's. By our own rule, the glass's valence edge passes over one filled level for every 20 anions, which in oxides usually puts it 0.2 to 0.7 eV under the highest, and with nitrogen can put it further. Its conduction edge passes over up to as many empty levels that are spread over fewer than ten atoms.", "run_times": ["r²SCAN and HSE06 on the channel's crystal in our DFT code (8 atoms): 26 s on 16 vCPUs (Intel Xeon).", "melt, quench and vibrations of the glass with PET-MAD, 6 runs (109 atoms): 2,143 to 3,160 s each on 4 vCPUs (AMD EPYC).", "r²SCAN relaxation of the glass in our DFT code, 6 runs (109 atoms): 194 to 460 s each on 16 vCPUs (AMD EPYC, Intel Xeon).", "levels of the glass in our DFT code, once with HSE06 and twice with dielectric-dependent PBE0, 6 runs (109 atoms): 229 to 489 s each on 16 vCPUs (AMD EPYC, Intel Xeon).", "melt and quench of the insulator on the channel with PET-MAD, 10 runs (225 atoms): 534 to 1,779 s each on 16 vCPUs (AMD EPYC, Intel Xeon).", "r²SCAN relaxation of the stack in our DFT code, 10 runs (225 atoms): 132 to 338 s each on 16 vCPUs (AMD EPYC, Intel Xeon)."]}